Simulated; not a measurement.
{"formula": "YCu8Zn3", "space_group": "P3m1", "property": "Bader charges", "method": {"name": "r²SCAN, with Bader's analysis of the density", "program": "our DFT code", "known_error": "In our tests on over 100 crystals, our DFT code's and VASP's mean charges of an element differed by 0.01 e in the median, and by about 0.3 e at most, in perchlorates, where our DFT code's match a calculation with all the electrons."}, "notes": ["Sites are numbered by element in the order of the structure's list, and are given only where an element's atoms differ by 0.05 e or more.", "A Bader charge is not an oxidation state: in a salt it's usually smaller, and in an alloy it also counts how the atoms share the space.", "Our own script averages the atoms' charges, and gives any maximum of the density on a bond between two like atoms of a non-metal or metalloid to those atoms.", "Electrons between the atoms, as in an electride, count as an atom's unless the density has a maximum there."], "values": {"mean_charges_e": {"Y": 1.65, "Cu": -0.28, "Zn": 0.2}, "charges_of_unlike_sites_e": {"Cu1": -0.4, "Cu2": -0.16, "Cu3": -0.25, "Cu4": -0.32, "Zn1": 0.21, "Zn2": 0.06, "Zn3": 0.33}, "mean_basin_volumes_Å3": {"Y": 14.2, "Cu": 13.4, "Zn": 14.3}}, "structure": {"cell": {"a": 4.866, "c": 8.022}, "sites": [["Y", "1a", 0, 0, 0], ["Cu", "1b", "1/3", "2/3", 0.0656], ["Cu", "1b", "1/3", "2/3", 0.5654], ["Cu", "3d", 0.1652, 0.8348, 0.322], ["Cu", "3d", 0.5031, 0.4969, 0.8029], ["Zn", "1a", 0, 0, 0.6075], ["Zn", "1c", "2/3", "1/3", 0.174], ["Zn", "1c", "2/3", "1/3", 0.5131]], "relaxed_in": "r²SCAN", "starting_structure": "a calculated one from the Alexandria database"}, "ground_state": {"method": "r²SCAN", "program": "our DFT code", "energy_above_hull_meV_per_atom": 99, "magnetic_order": "none"}, "run_times": {"this_property": ["Our DFT code, r²SCAN single point with Bader charges (12 atoms, 700 k-points): 2.0 min on 4 vCPUs (Intel Xeon)."]}}